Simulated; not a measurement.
{"material": "amorphous La₀.₇Zr₀.₃O₁.₆₅ on monolayer WS₂", "family": "amorphous insulators on monolayer channels", "design": {"channel": "WS2", "host": "La", "guest": "Zr", "share": 0.3, "nitrogen": 0}, "what": "one periodic stack of amorphous La₀.₇Zr₀.₃O₁.₆₅ and monolayer WS₂, with two interfaces", "formula": "La28W12Zr12H8O70S24", "method": "A stack is periodic, with one perfect trigonal prismatic sheet of 12 formula units between the two faces of a film of the insulator. The film was melted and quenched alone by the learned potential PET-MAD, with every mass set to 25 u, and four hydrogens on each face, which extra anions balance (two H₂O in an oxide). Restraints kept it within 21 Å, the anions apart, and each hydrogen on an anion near its face. That potential, with D3's dispersion, laid the sheet on the film and set the stack's height. Then r²SCAN+rVV10 relaxed its atoms for up to about eight steps at Γ, and r²SCAN at one other k-point lined up the sheet and the film's middle by the potentials at their atoms. The insulator's edges are medians over 6 cells of the glass alone, which PET-MAD quenched and r²SCAN relaxed. They are from PBE0 with 1/ε∞ of exact exchange, in one snapshot of PET-MAD's zero-point and 300 K vibrations. The sheet is cut from the 2H crystal, as r²SCAN+rVV10 relaxes that. Its edges are the free sheet's in HSE06, each moved as spin–orbit coupling moves r²SCAN's. The code is our DFT code, but for the crystal, the spin–orbit shifts and the glass's ε∞, which are VASP's.", "check_against_measurements": {"summary": "This method failed its check, against 20 barriers for holes by photoemission on MoS₂ and WS₂ of one or more layers. A change of insulator was 1.31 eV off (root mean square), where 0.5 was allowed and predicting no change gives 1.28. The values were 1.0 eV off, and the worst, one each of TiO₂ and ZnO, 2.5 eV. Three changes of channel on silica were 0.95 eV off, against 0.57. Six conduction edges by internal photoemission were from 0.4 eV too low to 1.4 eV too high. These figures are from before hydrogen was tethered to the anions in the melt. The channel's gap, which the barrier for electrons subtracts, is unchecked, as are the density, the permittivity and the bonds.", "properties": {}}, "caveats": ["The barriers rest on the dipoles of the film's faces, which the potential and the assumed amount of hydrogen set, and the standard errors leave that out. The potential feels no long-range field, and nothing keeps a film unpolarised. So a stack's barriers are for the film's middle, between faces whose own can differ by 2 eV. An insulator that is grown on a sheet may meet it quite differently, and its screening of the sheet's gap isn't included.", "A stack has a gap if r²SCAN gives it over 0.3 eV at its one k-point. The others are averaged in, and the mean is unsound if they are the majority.", "By our own rule, a cell is partly crystallised if its cations' strongest Bragg peak is over half a perfect crystal's. Glassy ones have 0.15 to 0.4 of it, and some lie between.", "The hybrid's gaps of these glasses can miss those of real films by about 2 eV either way. Silica's is 9.9 eV against a measured 8.9 (Afanas'ev and Stesmans, 2000).", "The quick quench leaves defects in some films, such as molecules of water, or silicon with under four anions."], "caution": "Some of these results are doubtful; see the notes after them.", "this_stack": {"electron_barrier_ev": 2.844, "hole_barrier_ev": 0.527, "r2scan_gap_at_one_k_point_ev": 1.922}, "mean_of_all_stacks": {"electron_barrier_ev": 3.221, "hole_barrier_ev": 0.154, "percent_with_a_gap": 100.0}, "partly_crystallised": false, "strongest_bragg_peak_of_the_cations": 0.386, "closest_pair_across_without_hydrogen": {"atoms": "S–O", "angstrom": 2.61}, "hydrogens_on_no_anion": 0, "oxygens_with_two_or_more_hydrogens": 2, "quench_ps": 14.4, "structure_from_learned_potential": {"lattice_angstrom": [[10.97, 0.0, 0.0], [-5.485, 9.5, 0.0], [0.0, 0.0, 26.586]], "sites_fractional": [["W", 0.173, 0.6736, 0.0518], ["S", 0.8429, 0.3385, 0.9927], ["S", 0.8378, 0.3377, 0.1095], ["W", 0.34, 0.0056, 0.05], ["S", 0.0073, 0.6722, 0.9923], ["S", 0.0032, 0.6712, 0.1088], ["W", 0.1735, 0.1724, 0.0509], ["S", 0.84, 0.8383, 0.9912], ["S", 0.8388, 0.8384, 0.1089], ["W", 0.34, 0.506, 0.0508], ["S", 0.0081, 0.1737, 0.9925], ["S", 0.006, 0.1707, 0.1098], ["W", 0.5067, 0.8386, 0.0498], ["S", 0.1713, 0.5078, 0.9944], ["S", 0.1737, 0.5064, 0.1104], ["W", 0.5066, 0.3385, 0.0497], ["S", 0.1714, 0.0049, 0.9922], ["S", 0.1734, 0.0053, 0.109], ["W", 0.6726, 0.6719, 0.0498], ["S", 0.3388, 0.3393, 0.9915], ["S", 0.3407, 0.3392, 0.109], ["W", 0.8393, 0.0047, 0.05], ["S", 0.5045, 0.6707, 0.9914], ["S", 0.507, 0.6726, 0.1089], ["W", 0.673, 0.1708, 0.0497], ["S", 0.3377, 0.8371, 0.9917], ["S", 0.3421, 0.8415, 0.109], ["W", 0.8386, 0.5042, 0.0504], ["S", 0.5065, 0.1719, 0.9907], ["S", 0.5067, 0.1723, 0.1083], ["W", 0.0051, 0.8388, 0.0505], ["S", 0.6734, 0.5054, 0.9912], ["S", 0.6722, 0.505, 0.1086], ["W", 0.0066, 0.3384, 0.0522], ["S", 0.6732, 0.0043, 0.9903], ["S", 0.6731, 0.0055, 0.1085], ["O", 0.1186, 0.172, 0.3055], ["La", 0.86, 0.9742, 0.4825], ["O", 0.0606, 0.7529, 0.3987], ["Zr", 0.5335, 0.5747, 0.8111], ["O", 0.0485, 0.4643, 0.4119], ["O", 0.4527, 0.2008, 0.7826], ["O", 0.1827, 0.6348, 0.6562], ["O", 0.6487, 0.5079, 0.8475], ["O", 0.8673, 0.2681, 0.6986], ["Zr", 0.8338, 0.0761, 0.6775], ["O", 0.2931, 0.097, 0.8809], ["O", 0.4495, 0.5525, 0.7408], ["O", 0.4603, 0.1629, 0.6584], ["O", 0.0333, 0.8993, 0.4958], ["Zr", 0.2169, 0.9344, 0.5359], ["O", 0.8345, 0.3382, 0.5997], ["O", 0.9264, 0.2837, 0.3147], ["O", 0.739, 0.8323, 0.6703], ["Zr", 0.1306, 0.9576, 0.4207], ["O", 0.9352, 0.9213, 0.4019], ["La", 0.4794, 0.2873, 0.4624], ["O", 0.3948, 0.1777, 0.5414], ["La", 0.8119, 0.2989, 0.452], ["La", 0.7988, 0.6531, 0.3737], ["La", 0.955, 0.9019, 0.7534], ["O", 0.5752, 0.1337, 0.4296], ["La", 0.2672, 0.9158, 0.6693], ["O", 0.2455, 0.0107, 0.3532], ["La", 0.5482, 0.2629, 0.8593], ["La", 0.4828, 0.9268, 0.4777], ["O", 0.1827, 0.4395, 0.8951], ["La", 0.8503, 0.5616, 0.8035], ["La", 0.4858, 0.7201, 0.3577], ["O", 0.4531, 0.6775, 0.6519], ["La", 0.1735, 0.2333, 0.8773], ["O", 0.1705, 0.011, 0.6002], ["O", 0.7089, 0.7509, 0.536], ["O", 0.7372, 0.1072, 0.5234], ["O", 0.3052, 0.0163, 0.4652], ["O", 0.9236, 0.2101, 0.8736], ["La", 0.2, 0.6226, 0.5613], ["O", 0.6237, 0.015, 0.6574], ["La", 0.2836, 0.2468, 0.7428], ["O", 0.3649, 0.3846, 0.6566], ["O", 0.204, 0.0026, 0.7372], ["O", 0.0613, 0.7325, 0.571], ["O", 0.9298, 0.6153, 0.3055], ["O", 0.3413, 0.6076, 0.4373], ["La", 0.2818, 0.9318, 0.8084], ["La", 0.6125, 0.1888, 0.7266], ["O", 0.376, 0.4497, 0.3546], ["O", 0.7205, 0.6725, 0.7651], ["O", 0.494, 0.0179, 0.862], ["Zr", 0.1945, 0.673, 0.4184], ["O", 0.3889, 0.9261, 0.5688], ["O", 0.3794, 0.423, 0.5032], ["O", 0.7737, 0.5906, 0.612], ["O", 0.4887, 0.25, 0.3555], ["O", 0.1654, 0.3897, 0.7302], ["O", 0.0188, 0.4791, 0.8214], ["La", 0.6233, 0.5661, 0.6827], ["Zr", 0.9947, 0.4081, 0.891], ["La", 0.8548, 0.0535, 0.3461], ["O", 0.9092, 0.1584, 0.4259], ["O", 0.6543, 0.569, 0.4526], ["O", 0.4384, 0.7136, 0.535], ["O", 0.7245, 0.2376, 0.8093], ["O", 0.1832, 0.6334, 0.3366], ["Zr", 0.5245, 0.6356, 0.4849], ["O", 0.6133, 0.8227, 0.4436], ["La", 0.8199, 0.6042, 0.5274], ["O", 0.2762, 0.6938, 0.8065], ["O", 0.42, 0.9324, 0.7379], ["O", 0.0293, 0.7881, 0.81], ["Zr", 0.941, 0.2543, 0.5656], ["O", 0.1367, 0.3883, 0.6071], ["La", 0.264, 0.257, 0.5829], ["O", 0.6835, 0.3647, 0.5115], ["La", 0.5997, 0.8504, 0.5966], ["O", 0.7429, 0.4506, 0.7168], ["O", 0.6982, 0.7703, 0.3365], ["O", 0.3758, 0.8586, 0.3944], ["La", 0.5849, 0.1858, 0.586], ["O", 0.3643, 0.3755, 0.8277], ["O", 0.1641, 0.7906, 0.2083], ["La", 0.6808, 0.0141, 0.848], ["O", 0.8375, 0.4682, 0.8937], ["O", 0.0634, 0.1891, 0.5227], ["La", 0.9268, 0.5225, 0.6591], ["O", 0.2192, 0.7546, 0.4884], ["Zr", 0.4806, 0.0574, 0.3594], ["O", 0.6237, 0.0023, 0.3417], ["O", 0.7615, 0.0145, 0.7558], ["O", 0.2273, 0.1925, 0.417], ["O", 0.0826, 0.14, 0.7991], ["O", 0.013, 0.0747, 0.69], ["La", 0.9337, 0.8617, 0.6189], ["O", 0.8035, 0.4354, 0.3856], ["La", 0.1619, 0.3512, 0.4527], ["O", 0.4022, 0.9673, 0.2842], ["Zr", 0.9633, 0.464, 0.3399], ["O", 0.868, 0.0563, 0.6016], ["La", 0.9653, 0.2696, 0.7771], ["O", 0.9975, 0.7725, 0.6831], ["La", 0.1521, 0.8075, 0.3024], ["La", 0.5376, 0.8112, 0.7314], ["Zr", 0.3079, 0.251, 0.3474], ["O", 0.0204, 0.4162, 0.5136], ["Zr", 0.2641, 0.4992, 0.6711], ["O", 0.5477, 0.7627, 0.8245], ["H", 0.0976, 0.2434, 0.2938], ["H", 0.4781, 0.9686, 0.2656], ["H", 0.0868, 0.7333, 0.1855], ["H", 0.2465, 0.8346, 0.1867], ["H", 0.2857, 0.0443, 0.9109], ["H", 0.1872, 0.6047, 0.8136], ["H", 0.354, 0.6964, 0.8255], ["H", 0.8035, 0.51, 0.9177]]}, "structure_after_r2scan": {"lattice_angstrom": [[10.97, 0.0, 0.0], [-5.485, 9.5, 0.0], [0.0, 0.0, 26.586]], "sites_fractional": [["W", 0.1958, 0.6792, 0.058], ["S", 0.8653, 0.344, 0.9989], ["S", 0.8613, 0.3449, 0.1163], ["W", 0.3622, 0.0131, 0.0569], ["S", 0.0285, 0.6782, 0.9981], ["S", 0.025, 0.6763, 0.115], ["W", 0.1953, 0.1793, 0.0574], ["S", 0.8614, 0.8455, 0.998], ["S", 0.8617, 0.8457, 0.1165], ["W", 0.3618, 0.5135, 0.0581], ["S", 0.0291, 0.1801, 0.9987], ["S", 0.0288, 0.1785, 0.1167], ["W", 0.5289, 0.8459, 0.0571], ["S", 0.1972, 0.515, 0.9997], ["S", 0.1962, 0.5137, 0.1179], ["W", 0.5284, 0.3458, 0.0571], ["S", 0.1936, 0.0115, 0.9987], ["S", 0.1952, 0.013, 0.1159], ["W", 0.6951, 0.679, 0.0574], ["S", 0.3613, 0.3471, 0.9982], ["S", 0.3622, 0.3455, 0.1164], ["W", 0.8619, 0.0121, 0.0573], ["S", 0.528, 0.6784, 0.9983], ["S", 0.5296, 0.6803, 0.1166], ["W", 0.6954, 0.1784, 0.057], ["S", 0.3612, 0.8452, 0.9981], ["S", 0.364, 0.8477, 0.1162], ["W", 0.8604, 0.5103, 0.0566], ["S", 0.5291, 0.1798, 0.9976], ["S", 0.5289, 0.1794, 0.116], ["W", 0.0275, 0.8455, 0.0572], ["S", 0.6944, 0.5127, 0.9982], ["S", 0.6948, 0.5115, 0.1161], ["W", 0.0311, 0.3471, 0.0582], ["S", 0.6954, 0.0119, 0.9978], ["S", 0.6954, 0.0124, 0.1161], ["O", 0.1006, 0.1616, 0.3016], ["La", 0.8471, 0.9656, 0.4785], ["O", 0.0474, 0.7454, 0.3951], ["Zr", 0.5532, 0.5799, 0.8136], ["O", 0.0333, 0.4573, 0.4077], ["O", 0.4529, 0.2067, 0.7824], ["O", 0.182, 0.6417, 0.6473], ["O", 0.6871, 0.5262, 0.847], ["O", 0.8621, 0.2701, 0.6951], ["Zr", 0.8288, 0.0775, 0.6732], ["O", 0.2866, 0.1019, 0.8874], ["O", 0.4623, 0.5121, 0.747], ["O", 0.4586, 0.1657, 0.66], ["O", 0.0265, 0.9013, 0.4927], ["Zr", 0.2093, 0.933, 0.5323], ["O", 0.8186, 0.3292, 0.5956], ["O", 0.9127, 0.275, 0.3108], ["O", 0.7471, 0.8427, 0.6699], ["Zr", 0.1168, 0.9508, 0.418], ["O", 0.9197, 0.9101, 0.3982], ["La", 0.4644, 0.2793, 0.458], ["O", 0.378, 0.1682, 0.538], ["La", 0.7975, 0.2895, 0.4464], ["La", 0.7855, 0.646, 0.3704], ["La", 0.9586, 0.909, 0.7492], ["O", 0.5606, 0.1234, 0.4246], ["La", 0.2655, 0.9116, 0.6668], ["O", 0.2321, 0.0047, 0.3498], ["La", 0.546, 0.273, 0.8608], ["La", 0.4697, 0.9184, 0.4735], ["O", 0.1186, 0.411, 0.9096], ["La", 0.8656, 0.5705, 0.7926], ["La", 0.4661, 0.705, 0.3552], ["O", 0.4565, 0.6749, 0.6563], ["La", 0.1787, 0.247, 0.8772], ["O", 0.1606, 0.0042, 0.5982], ["O", 0.6959, 0.7421, 0.533], ["O", 0.7249, 0.0966, 0.5211], ["O", 0.2954, 0.0123, 0.4608], ["O", 0.9127, 0.1762, 0.8658], ["La", 0.1836, 0.6161, 0.5543], ["O", 0.6155, 0.0128, 0.6544], ["La", 0.2921, 0.2507, 0.7332], ["O", 0.3541, 0.3844, 0.6487], ["O", 0.2032, 0.0034, 0.7313], ["O", 0.0454, 0.7259, 0.5658], ["O", 0.9172, 0.6077, 0.3015], ["O", 0.3255, 0.6038, 0.4371], ["La", 0.2819, 0.945, 0.8078], ["La", 0.6133, 0.1893, 0.7265], ["O", 0.348, 0.4352, 0.3565], ["O", 0.733, 0.6884, 0.7632], ["O", 0.4947, 0.0334, 0.8652], ["Zr", 0.1792, 0.6649, 0.4149], ["O", 0.3793, 0.9226, 0.5658], ["O", 0.365, 0.415, 0.4994], ["O", 0.7624, 0.58, 0.6081], ["O", 0.4713, 0.2418, 0.3511], ["O", 0.1812, 0.42, 0.7259], ["O", 0.0236, 0.4766, 0.8182], ["La", 0.6266, 0.5706, 0.6827], ["Zr", 0.941, 0.3694, 0.8799], ["La", 0.8368, 0.04, 0.3418], ["O", 0.8929, 0.1483, 0.4211], ["O", 0.6379, 0.5594, 0.4492], ["O", 0.4261, 0.7057, 0.5345], ["O", 0.7444, 0.2615, 0.8166], ["O", 0.17, 0.6218, 0.3333], ["Zr", 0.5114, 0.6281, 0.4834], ["O", 0.5981, 0.8119, 0.4406], ["La", 0.8019, 0.5868, 0.5238], ["O", 0.2735, 0.7124, 0.824], ["O", 0.4203, 0.9305, 0.7399], ["O", 0.0346, 0.7969, 0.8052], ["Zr", 0.9241, 0.2473, 0.5595], ["O", 0.1188, 0.3847, 0.6012], ["La", 0.2456, 0.2505, 0.577], ["O", 0.6668, 0.3513, 0.5076], ["La", 0.5901, 0.8459, 0.5949], ["O", 0.7462, 0.4537, 0.7144], ["O", 0.6783, 0.7574, 0.3325], ["O", 0.3584, 0.8487, 0.3889], ["La", 0.5701, 0.1796, 0.5839], ["O", 0.3987, 0.401, 0.8485], ["O", 0.1734, 0.8307, 0.2092], ["La", 0.6743, 0.0148, 0.8434], ["O", 0.8158, 0.4441, 0.9078], ["O", 0.0481, 0.1857, 0.5174], ["La", 0.9212, 0.5168, 0.6534], ["O", 0.2071, 0.7548, 0.4839], ["Zr", 0.465, 0.0496, 0.355], ["O", 0.6076, 0.995, 0.3358], ["O", 0.7509, 0.0222, 0.7534], ["O", 0.2083, 0.1793, 0.4133], ["O", 0.1139, 0.1645, 0.7976], ["O", 0.0162, 0.1121, 0.6972], ["La", 0.9244, 0.8485, 0.6124], ["O", 0.7892, 0.4291, 0.3816], ["La", 0.1504, 0.3445, 0.4464], ["O", 0.3912, 0.9563, 0.2787], ["Zr", 0.949, 0.4558, 0.3355], ["O", 0.8678, 0.0552, 0.5993], ["La", 0.9793, 0.2695, 0.7691], ["O", 0.988, 0.7665, 0.68], ["La", 0.1406, 0.7995, 0.3019], ["La", 0.5376, 0.8104, 0.7321], ["Zr", 0.2888, 0.2395, 0.3435], ["O", 0.0003, 0.4108, 0.5084], ["Zr", 0.2561, 0.5003, 0.6618], ["O", 0.5456, 0.7594, 0.8225], ["H", 0.0762, 0.2325, 0.2919], ["H", 0.4745, 0.9521, 0.2701], ["H", 0.1301, 0.7655, 0.1815], ["H", 0.2747, 0.8798, 0.2044], ["H", 0.3038, 0.0431, 0.9098], ["H", 0.1896, 0.6167, 0.8241], ["H", 0.3587, 0.7089, 0.8323], ["H", 0.7873, 0.5106, 0.896]]}, "definitions": "The barrier for holes is the channel's valence edge less the insulator's, and that for electrons is the insulator's conduction edge less the channel's. By our own rule, the glass's valence edge passes over one filled level for every 20 anions, which in oxides usually puts it 0.2 to 0.7 eV under the highest, and with nitrogen can put it further. Its conduction edge passes over up to as many empty levels that are spread over fewer than ten atoms.", "notes_on_the_results": {"caveats": ["Half or more of this design's stacks partly crystallised, so its mean barriers aren't those of a wholly amorphous insulator."]}, "run_times": ["r²SCAN and HSE06 on the channel in our DFT code, 2 runs (3 to 12 atoms): 22 to 28 s each on 16 vCPUs (AMD EPYC, Intel Xeon).", "melt, quench and vibrations of the glass with PET-MAD, 6 runs (98 atoms): 1,840 to 1,894 s each on 4 vCPUs (AMD EPYC).", "r²SCAN relaxation of the glass in our DFT code, 6 runs (98 atoms): 285 to 915 s each on 16 vCPUs (AMD EPYC, Intel Xeon).", "levels of the glass in our DFT code, once with HSE06 and twice with dielectric-dependent PBE0, 6 runs (98 atoms): 290 to 583 s each on 16 vCPUs (AMD EPYC).", "melt and quench of the film with PET-MAD, 16 runs (118 atoms): 759 to 1,712 s each on 4 vCPUs (AMD EPYC, Intel Xeon).", "relaxation of the sheet on the film with PET-MAD and D3, 16 runs (154 atoms): 319 to 630 s each on 4 vCPUs (AMD EPYC, Intel Xeon).", "r²SCAN+rVV10 relaxation of the stack in our DFT code, 16 runs (154 atoms): 95 to 404 s each on 16 vCPUs (AMD EPYC, Intel Xeon)."]}